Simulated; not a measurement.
{"formula": "CsCuS4", "space_group": "P2_12_12_1", "property": "point defect", "of": {"defect": "O on S's site", "site": ["S", "4a", 0.1818, 0.9007, 0.0963]}, "method": {"name": "HSE06 supercell at one k-point, with the atoms held where r²SCAN+rVV10 left them after a search in PBEsol, and corrected for its size", "program": "VASP 6.6.1, with our DFT code for the band gap and the permittivities, and pydefect 0.10.1 for the correction"}, "notes": ["Charges from +2 to −2 were calculated, in a supercell of 48 atoms whose images lie 10.2 Å apart. There, at one mean-value k-point, away from Γ, VASP relaxed 21 defect structures with PBEsol, and then, with r²SCAN+rVV10, the best at each charge that the defect held. A relaxation stops, often at its first step in the second functional, once it is predicted to gain under 4 meV more in the first or 8 meV in the second, and that gain is counted. One that runs out of steps may have up to 50 meV left. The size correction (after Kumagai and Oba) uses a static permittivity of 5.4 to 8.6 by axis. Of three sites it is on the one that is lowest at a charge of 0, by 0.21 and 0.46 eV in PBEsol. Its other charges were started only there, and on another site its levels may differ. Of the four sites that S has, only three were calculated.", "An electron that might trap itself beside it wasn't sought.", "The remaining notes are on the crystal's structure and ground state.", "r²SCAN+rVV10 puts Cu's and Ag's filled d levels too high, so such a compound's gap is typically 0.6 to 1.1 eV too narrow, and can close."], "caution": "Some of these results are doubtful; see the notes after them.", "structure": {"cell": {"a": 5.208, "b": 8.713, "c": 13.472}, "sites": [["Cs", "4a", 0.1633, 0.0713, 0.3353], ["Cu", "4a", 0.0338, 0.1423, 0.0623], ["S", "4a", 0.0682, 0.568, 0.9239], ["S", "4a", 0.1212, 0.706, 0.5926], ["S", "4a", 0.1506, 0.3597, 0.8486], ["S", "4a", 0.1818, 0.9007, 0.0963]], "relaxed_in": "r²SCAN+rVV10", "starting_structure": "a measured one from the Crystallography Open Database"}, "values": {"stable_charges": null, "transition_levels": null}, "ground_state": {"method": "r²SCAN+rVV10", "program": "our DFT code", "energy_above_hull_meV_per_atom": 5, "magnetic_order": "none"}, "notes_on_the_results": {"notes": ["VASP then ran HSE06 on five of the defect's structures and on the perfect cell, with the atoms held. Those are the states that were stable in r²SCAN or might become so, and the hybrid hasn't tested any other charge. The valence-band top is the perfect cell's highest level, moved by r²SCAN's step from its k-point to the true top, and the gap of 2.8 eV is HSE06's by our DFT code.", "Its levels in HSE06 aren't settled, since not every run finished soundly.", "Counting from the valence-band top, the study from r²SCAN+rVV10's energies, in the same gap, has (0/−1) at 1.86 eV; (−1/−2) at 2.09 eV. Not all of that study's levels are settled.", "These further numbers aren't settled. By HSE06's own states, at 0, −1 and −2, (0/−2) lies 0.81 eV below the conduction-band bottom."], "on_the_method": {"known_error": "This sort of defect wasn't checked systematically, but donors' levels deeper than 0.1 eV were 0.3 eV from measured ones on average, and anion vacancies' 0.5 eV."}}, "run_times": {"this_property": ["Our DFT code, r²SCAN single point (24 atoms, 16 k-points): 16 s on 4 vCPUs (AMD EPYC).", "Our DFT code, r²SCAN single point (24 atoms, 60 k-points): 18 s on 16 vCPUs (AMD EPYC).", "Our DFT code, r²SCAN single point with band energies, 3 runs (24 atoms, 16 k-points): from 12 s (bands at 19 k-points) to 35 s (bands at 48 k-points) on 16 vCPUs (AMD EPYC), summing to 64 s.", "Our DFT code, HSE06 single point with band energies (24 atoms, 20 k-points, bands at 3 k-points): 5.0 min on 32 vCPUs (Intel Xeon).", "Our DFT code, r²SCAN single point with band energies (24 atoms, 54 k-points, bands at 4 k-points): 11 s on 16 vCPUs (AMD EPYC).", "Our DFT code, r²SCAN DFPT Γ-point phonons, permittivity and Born charges with their ground state (24 atoms, 30 k-points, further k-points of its own for the field's response): 2.4 min on 16 vCPUs (AMD EPYC).", "pydefect, finite-size charge corrections, 21 runs: 2 to 4 s each on 4 vCPUs, summing to 55 s.", "Its runs, timed or not, include those on the perfect crystal, and the semilocal search for the defect's structures."]}}